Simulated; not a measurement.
{"formula": "Au2Zn2Sb", "space_group": "I4/mmm", "property": "orbital make-up of the electronic states", "method": {"name": "r²SCAN, with Löwdin's projections of the states", "program": "our DFT code", "known_error": "In our tests on 61 crystals, our DFT code and VASP agreed within 0.05 eV on a centre and 1 point on a share nine times in ten, but another choice of orbitals often changes a share by 10 to 60% of itself, and typically moves a centre by 0.1 eV, or by 0.3 for an early metal's d and 0.7 for a metal's p."}, "notes": ["Our DFT code projects the states on free atoms' orbitals, made orthogonal by Löwdin's method, and our own script averages over energy, so counts and shares are approximate.", "A shell's centre is the mean energy of the middle 80% of its filled states, over all its element's atoms, and its marks are the means around their 10% and 90% points. Its count includes its share of the bonds, so a formally empty shell has one too.", "In our tests against measurement (in arXiv:1505.05245 and arXiv:2007.11150), r²SCAN put the d states of Zn and Cd 1.6 to 3.2 eV too high.", "Energies are from the Fermi level, and states are counted down to −12 eV, or −17 for Zn 3d, Sb 5s and Sb 5p. A shell may have gaps between its marks, so its centre is a mean and needn't be a level. Weight in a distant band can pull a mark far out, and the centre too.", "Densities of states are of both spins, and are converged to about 5%, except beside narrow peaks and in dips. Those at the Fermi level are averaged over about 0.1 eV, so beside a steep edge they take in its tail.", "These states are calculated without spin–orbit coupling, which would split Au 5d and Sb 5p."], "caution": "Some of these results are doubtful; see the notes after them.", "values": {"filled_shells": {"Au 5d": {"electrons_per_atom": 9.7, "centre_eV": -5.02, "lower_mark_eV": -6.8, "upper_mark_eV": -3.7}, "Zn 3d": {"electrons_per_atom": 10.0, "centre_eV": -7.65, "lower_mark_eV": -8.1, "upper_mark_eV": -6.7}, "Sb 5s": {"electrons_per_atom": 1.9, "centre_eV": -9.11, "lower_mark_eV": -11.2, "upper_mark_eV": -3.2}, "Sb 5p": {"electrons_per_atom": 3.6, "centre_eV": -3.22, "lower_mark_eV": -6.9, "upper_mark_eV": -0.4}}, "states_at_the_fermi_level_per_eV_per_atom": 0.35, "mean_states_per_eV_per_atom_in_ranges_from_the_fermi_level": {"−1.5 to 0 eV": 0.34, "−0.3 to 0 eV": 0.35, "0 to 0.3 eV": 0.38, "0 to 1.5 eV": 0.29}, "shares_at_the_fermi_level_percent": {"Sb 5p": 48, "Au 5d": 10, "Sb 5s": 1, "Zn 3d": 1, "the rest": 40}, "states_at_the_fermi_level_per_eV_per_atom_of_its_element": {"Au 5d": 0.087, "Zn 3d": 0.006, "Sb 5s": 0.021, "Sb 5p": 0.84}}, "structure": {"cell": {"a": 3.822, "c": 12.862}, "sites": [["Au", "4e", 0, 0, 0.3895], ["Zn", "4d", 0, 0.5, 0.25], ["Sb", "2a", 0, 0, 0]], "relaxed_in": "r²SCAN", "starting_structure": "a calculated one from the Alexandria database"}, "ground_state": {"method": "r²SCAN", "program": "our DFT code", "energy_above_hull_meV_per_atom": 104, "magnetic_order": "none"}, "notes_on_the_results": {"notes": ["Within 1.5 eV of the Fermi level the density of states, per eV and atom and averaged over about 0.1 eV, is highest (0.39) at +0.20 eV. Within 1.5 eV of the Fermi level it is lowest (0.22) at +1.10 eV.", "The rest of the states lies in shells that aren't named, such as most elements' outer s, or in no orbital, as between the atoms. At the Fermi level it is so large that the named shells are a poor description. Most metals' empty p shells aren't projected on, so their neighbours' counts and shares take in part of that weight."]}, "run_times": {"this_property": ["Our DFT code, r²SCAN single point with density of states (5 atoms, 10×10×10 k-mesh, 18×18×18 k-mesh for the density of states): 13 s on 16 vCPUs (AMD EPYC)."]}}